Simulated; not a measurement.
{"formula": "TiWIr6", "space_group": "P4/mmm", "property": "plasma frequency and Fermi velocity", "method": {"name": "r²SCAN", "program": "The DFT code and BoltzTraP2 26.3.1", "known_error": "In our tests on 28 metals, its plasma frequencies missed the measured ones by 13% in the median and were mostly too high, most of all in the magnets Fe and FeSn, at 1.7 and 2.6 times the measured."}, "notes": ["BoltzTraP2 interpolated the bands from 7623 irreducible k-points. The sums over the Fermi surface are at 300 K, without spin–orbit coupling. The plasma frequency is Drude's, unscreened. All electrons are taken to have one mean free path λ, which isn't calculated. Correlations that make electrons heavier are left out."], "structure": {"cell": {"a": 5.457, "c": 3.862}, "sites": [["Ti", "1a", 0, 0, 0], ["W", "1c", 0.5, 0.5, 0], ["Ir", "2f", 0, 0.5, 0], ["Ir", "4k", 0.2519, 0.2519, 0.5]], "relaxed_in": "r²SCAN", "starting_structure": "a calculated one from the Alexandria database"}, "values": {"plasma_frequency_eV": 5.28, "rms_fermi_velocity_1e5_m_per_s": 7.24, "resistivity_times_mean_free_path_1e-16_ohm_m2": 13.7, "lowest_plasma_frequency_eV": 5.23, "highest_plasma_frequency_eV": 5.31, "resistivity_times_mean_free_path_along_best_axis_1e-16_ohm_m2": 13.5, "resistivity_times_mean_free_path_along_worst_axis_1e-16_ohm_m2": 14.1}, "ground_state": {"method": "r²SCAN", "program": "dft", "energy_above_hull_meV_per_atom": 0, "magnetic_order": "none"}, "notes_on_the_results": {"notes": ["The plasma frequency is 5.31 eV in the ab plane and 5.23 along c, with a root mean square of 5.28. On their own k-mesh, these sums have 0.29 states per eV and atom at the Fermi level.", "The resistivity times λ is 13.5 × 10⁻¹⁶ Ω m² in the ab plane and 14.1 along c, with a harmonic mean of 13.7."]}, "run_times": {"this_property": ["r²SCAN single point with band energies, 2 runs (8 atoms, 350 k-points): 10 s (bands at 74 k-points) and 21 s (bands at 180 k-points) on 4 vCPUs (AMD EPYC).", "r²SCAN single point with band energies, 16 runs (8 atoms, 350 k-points): from 5 s (bands at 420 k-points) to 19 s (bands at 1,271 k-points) on 16 vCPUs (AMD EPYC), summing to 3.5 min.", "BoltzTraP2, band interpolation and Boltzmann transport, 5 runs (8 atoms, 8 bands): from 7 s (74 irreducible k-points) to 78 s (2,795 irreducible k-points) on 4 vCPUs (AMD EPYC), summing to 2.1 min.", "BoltzTraP2, band interpolation and Boltzmann transport (8 atoms, 8 bands, 7,623 irreducible k-points): 5.3 min on 32 vCPUs (AMD EPYC).", "Together these used 3.9 vCPU-hours."]}}